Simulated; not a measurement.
{"formula": "TlCdMoF6", "space_group": "P-31c", "property": "Bader charges", "method": {"name": "r²SCAN+U (U = 2.7 eV on Mo), with Bader's analysis of the density", "program": "our DFT code", "known_error": "In our tests on over 100 crystals, our DFT code's and VASP's mean charges of an element differed by 0.01 e in the median, and by about 0.3 e at most, in perchlorates, where our DFT code's match a calculation with all the electrons."}, "notes": ["A Bader charge is not an oxidation state: in a salt it's usually smaller, and in an alloy it also counts how the atoms share the space.", "Our own script averages the atoms' charges, and gives any maximum of the density on a bond between two like atoms of a non-metal or metalloid to those atoms.", "The values leave out spin–orbit coupling.", "The remaining notes are on the crystal's structure and ground state.", "The gap in r²SCAN+U may be too narrow, but a U on Mo or W can also open a gap in a crystal that is really a metal.", "r²SCAN+U can choose the wrong magnetic order, or give one to a crystal that really has none."], "caution": "The crystal's structure or ground state is in some doubt; see the notes after the results.", "structure": {"cell": {"a": 5.847, "c": 11.402}, "sites": [["Tl", "2b", 0, 0, 0], ["Cd", "2c", "1/3", "2/3", 0.25], ["Mo", "2d", "2/3", "1/3", 0.25], ["F", "12i", 0.0218, 0.3799, 0.6531]], "relaxed_in": "r²SCAN+U (U = 2.7 eV on Mo)", "starting_structure": "a calculated one from the Alexandria database"}, "values": {"mean_charges_e": {"Tl": 0.93, "Cd": 1.51, "Mo": 2.16, "F": -0.77}, "mean_basin_volumes_Å3": {"Tl": 32.2, "Cd": 15.1, "Mo": 13.2, "F": 16.7}}, "ground_state": {"method": "r²SCAN+U", "program": "our DFT code", "energy_above_hull_meV_per_atom": 41, "magnetic_order": "ferromagnetic", "kind_of_order_is_decided_in_this_method": false}, "notes_on_the_results": {"notes": ["The basins leave out 5% of the cell, where the density is under 0.001 electrons per bohr³.", "The remaining notes are on the crystal's structure and ground state.", "The magnetic order is undecided, since the lowest states are too close to rank with confidence.", "The gap depends on the order: in r²SCAN+U and on the same k-points, another state, with opposed spins and no net moment, has a gap that is 0.11 eV wider."]}, "run_times": {"this_property": ["Our DFT code, r²SCAN+U single point with Bader charges (18 atoms, 150 k-points, spin-polarised): 38 s on 16 vCPUs (Intel Xeon)."]}}